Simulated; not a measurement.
{"step": "CH3CH2CH2* → CH3CHCH2* + H*", "face": "Al₃Ti(110)", "about": "Part of a network of reactions for the thermal atomic layer deposition of Al3Ti on itself. The slab was cut from the crystal at rev-vdW-DF2's lattice (a = 3.833, c = 8.610 Å), and is 8.1 Å thick, with its lowest 57% of atoms held and Al outermost. In rev-vdW-DF2 it had the lowest surface energy of 23 endings of 9 low-index faces that aren't polar, each in its smallest cell, at chemical potentials midway between those of the film's equilibria with its two neighbouring solids. In rev-vdW-DF2's tests of this slab with Cl, CO and an adatom, a finer k-mesh than the energies' moved an energy of adsorption by up to 0.03 eV (1.9%), a wider cell (where the site was the same) by 0.007 eV (0.5%), and more held layers by 0.07 eV (4.5%), where the percentages are of those energies' mean size.", "method": "Plane-wave PAW DFT in our DFT code. rev-vdW-DF2 made the structures and vibrations, from starts that learned potentials proposed, and r²SCAN+rVV10, optB88-vdW and RPBE are single points on those structures. optB88-vdW is close kin to rev-vdW-DF2, so their agreement shows little, and RPBE has no dispersion, so it binds large fragments too weakly. A star marks what is adsorbed. Each fragment is alone in its cell on a clean face, where a film that grows is crowded and rough. Energies are electronic, with no zero-point energy unless they say so. The slab is Al66Ti18, with its lowest 48 atoms held, in a cell of 1.40 nm² by 25 Å, with a dipole correction. Its k-mesh is 2×2 shifted for structures and 3×3 shifted for energies, which are extrapolated from a Gaussian smearing of 0.2 eV. Each energy had a search for lower electronic states. rev-vdW-DF2's also tested for a magnet, and the other methods have spin only where it found one. Wavenumbers are with the slab held still, so by the reduced mass the stretch of a bond to one of its atoms is too low, by up to about half where that atom is much the lighter. Reactants and products are each at their lowest found, and apart, from runs that aren't among those timed here. Atoms count as bonded within 1.22 times the sum of their covalent radii plus 0.1 Å, and hollows of different stacking aren't told apart.", "search": "The learned potential PET-MAD began 18 scans and 40 guesses with the bonds half made, and refined the lowest, which it also tried at 24 other places. Another learned potential climbed from 32 copies of the lowest tops. DFT tried 4 of the lowest paths, and a lower one may exist. Moves between sites and conformers are taken to be faster than the step. One calculator jumped between all these structures, which is the likely cause of any warning on its trajectory's energy.", "known_errors": ["Against 15 barriers of small molecules on Ru, Rh, Ir and NiAl, derived from measurements (three are those of functionals that match molecular beams, one of them RPBE), the mean absolute error was 0.41 eV (46% of the mean size) in rev-vdW-DF2, 0.50 (55%) in r²SCAN+rVV10, 0.35 (39%) in optB88-vdW and 0.16 (18%) in RPBE. On average rev-vdW-DF2 put the 7 from the gas 0.56 eV (77%) too low, the 5 splittings on the surface 0.29 eV (31%) too low and the 3 recombinations 0.28 eV (22%) too high. In rev-vdW-DF2, 29 differences between them of over 0.2 eV (0.87 on average) were 58% off, and 86% had the right sign. So rev-vdW-DF2 missed our pass mark (0.2 eV and 25%, with differences under 50% off and 85% right in sign). RPBE met it. Trends between faces are barely tested. No measured case had a halogen, a precursor or a large ligand, or was on Mo or a silicide.", "A random 162 steps were searched again on PET-MAD alone, about three times as hard and from another seed. In rev-vdW-DF2 its top was over 0.1 eV lower (about 14% of a typical barrier) in 24, and that much higher in 11. Only 10 of the lower ones were converged saddles that lead to the products, and those were at most 0.5 eV lower.", "As a test of the program alone, VASP made r²SCAN+rVV10 single points on the same structures for 1099 steps of smaller fragments without spin. Its barriers differed from our DFT code's by a mean 0.004 eV (0.6% of their mean size), and by at most 0.03."], "outcome": "The top is a saddle that was converged on DFT's forces, with a negative curvature along its mode. DFT relaxations from its two sides gave the structures before and after it. Those could stop at 0.05 eV/Å, so either may be a shelf and no true minimum.", "top_above_the_reactants_eV": {"rev-vdW-DF2": 1.1, "r²SCAN+rVV10": 1.15, "optB88-vdW": 1.18, "RPBE": 1.32, "range": "0.22 eV, 19% of their mean size (0.08 eV without RPBE)"}, "reaction_energy_eV": {"rev-vdW-DF2": 0.52, "r²SCAN+rVV10": 0.54, "optB88-vdW": 0.55, "RPBE": 0.9, "range": "0.38 eV, 61% of their mean size (0.03 eV without RPBE)", "signs": "agree"}, "rates": {"about": "By transition-state theory, at kT/h over the highest in free energy of the top and the two sides, with no tunnelling, diffusion or count of equivalent paths. Where two fragments meet, a constant is per site, and is to be multiplied by both coverages. The adsorbate's atoms vibrate harmonically on a rigid slab, with imaginary modes and those under 50 cm⁻¹ raised to that, which understates the entropy of what is loosely bound.", "°C": [200, 300, 400], "forward": {"rev-vdW-DF2_zero_point_change_to_the_top_eV": -0.19, "rev-vdW-DF2_prefactor_over_the_top_at_300_°C_per_s": "3.3e+12", "log10_rate_constant_per_s": {"rev-vdW-DF2": [2.8, 4.5, 5.8], "r²SCAN+rVV10": [2.2, 4.1, 5.4], "optB88-vdW": [2.0, 3.9, 5.2], "RPBE": [0.4, 2.6, 4.1], "range": [2.4, 1.9, 1.7], "range_without_RPBE": [0.8, 0.6, 0.6]}}, "backward": {"rev-vdW-DF2_zero_point_change_to_the_top_eV": -0.03, "rev-vdW-DF2_prefactor_over_the_top_at_300_°C_per_s": "4.8e+13", "log10_rate_constant_per_s": {"rev-vdW-DF2": [7.7, 8.8, 9.6], "r²SCAN+rVV10": [7.4, 8.6, 9.4], "optB88-vdW": [7.2, 8.4, 9.3], "RPBE": [9.3, 10.2, 10.8], "range": [2.1, 1.8, 1.5], "range_without_RPBE": [0.5, 0.4, 0.3]}}}, "in_rev-vdW-DF2": {"apart": {"CH3CH2CH2*": "C to 1 Al", "CH3CHCH2*": "C to 1 Al (×2)", "H*": "H to 2 Al and 1 Ti"}, "along_the_path": {"before": {"eV_against_the_top_on_the_structures_mesh": -1.1, "parting_C4–H5_Å": 1.11, "bonded": "C to 1 Al"}, "top": {"eV_against_the_top_on_the_structures_mesh": 0.0, "parting_C4–H5_Å": 1.68, "bonded": "C to 1 Al; H to 1 Al and 1 Ti"}, "after": {"eV_against_the_top_on_the_structures_mesh": -0.58, "parting_C4–H5_Å": 2.88, "bonded": "H to 2 Al and 1 Ti"}}, "at_the_top": {"bonds_to_the_slab_Å": {"C1–Al(s)": [2.14], "H5–Ti(s)": [1.98], "H5–Al(s)": [2.02]}, "own_bonds_Å": {"C1–C4": 1.42, "C4–C7": 1.5}, "bader_charge_e": -0.82, "bader_charges_e": {"C1": -0.46, "C4": -0.04, "C7": 0.03}, "work_function_eV": {"clean": 4.3, "with_it": 3.94}, "d_band_centre_of_the_bonded_atoms_when_clean_eV": 1.23, "largest_move_of_a_slab_atom_Å": 0.19, "wavenumbers_cm-1": "733i 59 90 97 158 205 291 387 420 632 688 824 873 916 922 983 1087 1158 1226 1338 1358 1409 1412 1448 2899 2951 2992 3008 3024 3089", "structure_Å": "C1 0.00 0.00 2.32; H2 1.06 -0.10 2.58; H3 -0.63 -0.81 2.70; C4 -0.55 1.31 2.28; H5 -0.95 1.58 0.68; H6 0.15 2.15 2.27; C7 -1.92 1.58 2.82; H8 -1.86 1.61 3.92; H9 -2.33 2.54 2.47; H10 -2.63 0.78 2.56; Al(s) 0.06 -0.10 0.18; Ti(s) -1.27 2.07 -1.21"}}, "run_times": ["a search for a fragment's poses with the learned potential PET-MAD (94 atoms): 423 s on 16 vCPUs (AMD EPYC).", "a search for a step's saddles with the learned potential PET-MAD (94 atoms): 630 s on 16 vCPUs (AMD EPYC).", "rev-vdW-DF2 search for a saddle and its ends in our DFT code, with the learned potential PET-MAD choosing the steps, 2 runs (94 atoms): 388 to 556 s each on 16 vCPUs (AMD EPYC).", "rev-vdW-DF2 relaxation of a slab in our DFT code (84 atoms): 22 s on 16 vCPUs (AMD EPYC).", "rev-vdW-DF2 single point on a slab in our DFT code, with a search for lower electronic states, 3 runs (84 to 94 atoms): 16 to 228 s each on 16 vCPUs (AMD EPYC).", "r²SCAN+rVV10 single point on a slab in our DFT code, with a search for lower electronic states, 2 runs (84 to 94 atoms): 87 to 111 s each on 16 vCPUs (AMD EPYC).", "optB88-vdW single point on a slab in our DFT code, with a search for lower electronic states, 2 runs (84 to 94 atoms): 23 to 69 s each on 16 vCPUs (AMD EPYC).", "RPBE single point on a slab in our DFT code, with a search for lower electronic states, 2 runs (84 to 94 atoms): 21 to 105 s each on 16 vCPUs (AMD EPYC).", "searches for saddles and their ends with a learned potential, and not DFT (94 atoms): 6 s on one shared H100.", "rev-vdW-DF2 force constants of an adsorbate by finite differences in our DFT code, 2 runs (94 atoms): 304 to 368 s each on 16 vCPUs (AMD EPYC)."]}